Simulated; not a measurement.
{"formula": "BaBe2Si2O7", "space_group": "Pmn2_1", "property": "point defect", "of": {"defect": "Li on Be's site"}, "method": {"name": "r²SCAN supercell at one k-point, searched from several starting structures in PBEsol, corrected for its size, and set against HSE06's band edges", "program": "VASP 6.6.1, with our DFT code for the band edges and the permittivity, and pydefect 0.10.1 for the correction", "known_error": "Twenty-four acceptors' levels were 0.26 eV from measured ones on average, and mostly too deep, and localised holes were up to 0.8 eV too deep; formation energies were 0.5 eV off for Schottky and Frenkel pairs, nearly all in halides, and a like calculation of neutral oxygen vacancies was 0.8 eV off."}, "notes": ["Charges from +1 to −1 were calculated, in a supercell of 96 atoms whose images lie 9.8 Å apart. There, at one mean-value k-point, away from Γ, VASP relaxed nine defect structures with PBEsol, and then, with r²SCAN, the best at each charge that the defect held. A relaxation stops, often at its first step in the second functional, once it is predicted to gain under 4 meV more in the first or 8 meV in the second, and that gain is counted. One that runs out of steps may have up to 50 meV left. The size correction (after Kumagai and Oba) uses a static permittivity of 8.7 to 9.5 by axis.", "The remaining notes are on the crystal's structure and ground state.", "The gap in r²SCAN is typically 20 to 30% too narrow, by our tests."], "caution": "Some of these results are doubtful; see the notes after them.", "structure": {"cell": {"a": 11.648, "b": 4.918, "c": 4.675}, "sites": [["Ba", "2a", 0, 0.2027, 0], ["Be", "4b", 0.2491, 0.8308, 0.007], ["Si", "4b", 0.1285, 0.675, 0.5209], ["O", "2a", 0, 0.7751, 0.4093], ["O", "4b", 0.133, 0.7302, 0.8603], ["O", "4b", 0.1394, 0.3553, 0.4522], ["O", "4b", 0.2231, 0.8663, 0.3579]], "relaxed_in": "r²SCAN", "starting_structure": "a measured one from the Crystallography Open Database"}, "values": {"host_band_gap_eV": 7.64, "stable_charges": [1, 0, -1], "transition_levels": [{"charges": "+1/0", "above_valence_band_eV": null, "below_conduction_band_eV": null}, {"charges": "0/-1", "above_valence_band_eV": 1.84, "below_conduction_band_eV": 5.8, "kind": "hole localised at the defect"}], "formation_energy_with_fermi_level_at_valence_band_top_eV": {"+1": 1.63, "0": 1.74, "-1": 3.58}, "formation_energy_with_fermi_level_in_mid_gap_eV": -0.24, "growth_for_these_energies": {"favours_the_defect": "most", "chemical_potentials_from_elements_at_0_K_eV": {"Li": -3.06, "Be": -5.14}, "in_equilibrium_with": ["O₂ gas at 1000 K and 1 bar", "solid Ba₂Si₃O₈ from the Materials Project", "solid BaSiO₃ from the Materials Project", "solid Li₂BeSiO₄ from the Materials Project"]}, "unpaired_electrons": {"+1": 0, "0": 1, "-1": 0}, "capture_of_a_carrier": {"charge_before": 0, "captures": "electron", "zero_phonon_line_eV": 5.8, "relaxation_energy_eV": 1.39, "mean_phonon_energy_meV": 78, "huang_rhys_factor": 17.8, "classical_barrier_to_nonradiative_capture_eV": 3.48, "emission_peak_if_radiative_eV": 4.4, "emission_width_at_300_K_eV": 0.82}}, "ground_state": {"method": "r²SCAN", "program": "our DFT code", "energy_above_hull_meV_per_atom": 0, "magnetic_order": "none"}, "notes_on_the_results": {"notes": ["Aligned by the mean electrostatic potential, HSE06's valence-band top lies 0.85 eV below r²SCAN's, and its conduction-band bottom 0.18 eV above r²SCAN's, whose gap is 6.60 eV with the supercell's settings. Unless it is said below, a deep level stays put while those edges move, so its depth changes by that edge's shift.", "The level (+1/0) isn't settled, since if the localised hole comes out too deep, it comes out too near the valence band. The crossing (+1/−1) doesn't depend on that, and lies 0.98 eV above the valence-band top. At the level (0/−1) the hole is localised on a single O (one with 2 Ba, 1 Li and 1 Si neighbours). Its energy is taken from the orbital that it empties, in the distorted cell with that orbital filled, since r²SCAN would spread it out, and moves with the valence-band top from r²SCAN to HSE06.", "At a charge of −1, it has 4 O at 1.82 to 1.88 Å, where Be had 4 O at 1.59 to 1.68 Å. At a charge of +1, it has 4 O at 1.72 to 1.84 Å, where Be had 4 O at 1.59 to 1.68 Å, and lies 0.4 Å off the site, and 2 O atoms have moved 0.7 to 0.8 Å off their sites, and two O have formed a bond of 1.51 Å. At a charge of 0 the defect has the localised hole. 80% of its orbital is on one O, with 8% on another O nearby. The first O's bond to Si, of 1.59 Å, lengthens by 0.08 Å, its bond to Li, of 1.82 Å, lengthens by 0.09 Å, and its 2 bonds to Ba, of 2.76 to 2.85 Å, lengthen by between 0.08 and 0.37 Å. The O moves 0.20 Å relative to those neighbours.", "At a charge of 0 the defect can capture an electron from the conduction-band bottom, which frees 5.80 eV. The atoms then move, by 3.5 amu^½ Å in mass-weighted distance, and give 1.39 eV to phonons, so the emission peaks at 4.40 eV. Of that relaxation, 0.44 eV is the correction for the cell's size, mostly for the ions' polarisation beyond it. The motion and its forces are only those within the cell. By the forces that set off that motion, the phonons' mean energy is 78 meV, and so the Huang–Rhys factor is 18. That makes the band 0.78 eV wide at half its height in the cold, and 0.82 eV at 300 K. The two states' parabolas cross 3.5 eV up, which is the classical barrier to capture without light. Any error in HSE06's gap passes into these energies. Stiff modes rule the phonons' mean energy, so the Huang–Rhys factor is a lower bound. The electron is taken from its band's edge, though by this method it first traps itself in this crystal, by 0.62 eV, which would lower the zero-phonon line by as much. In our tests in GaN, this method's emission peaks were 0.15 to 0.9 eV too low.", "By this method a hole also traps itself in the perfect crystal, by 0.97 eV, so no more than the rest of its depth binds it to the defect.", "These numbers aren't settled, and are only for information. Counted from the valence-band top, the runs put the level (+1/0) at 0.11 eV.", "O₂ is taken as no richer than at 1000 K and 1 bar, and all else is at 0 K. With the Fermi level less than 4.06 eV below the conduction-band bottom its energy is below zero, so it would form until it had pushed the Fermi level back.", "The charge 0 may not be stable, since its hole moves with a band edge that may lie far beyond HSE06's. This Li has no valence electron left to give once the defect's charge is −1, so at +1 the further holes are on the host's atoms. Only the nearest neighbours are listed, so longer bonds may be left out. HSE06 often makes so wide a gap too narrow, by a few tenths of an eV or, in the widest, by over 2 eV, so levels may lie further from one edge or both than is given, and one just inside the true gap may be missed. The edges' error also passes into the formation energies of charged states, and of those with a shallow or localised carrier."]}, "run_times": {"this_property": ["Our DFT code, r²SCAN single point (24 atoms, 32 k-points): 13 s on 4 vCPUs (AMD EPYC).", "Our DFT code, HSE06 single point with band energies (24 atoms, 18 k-points, bands at 2 k-points): 61 s on 16 vCPUs (AMD EPYC).", "Our DFT code, r²SCAN single point with band energies (24 atoms, 72 k-points, bands at 4 k-points): 24 s on 4 vCPUs (AMD EPYC).", "Our DFT code, r²SCAN DFPT Γ-point phonons, permittivity and Born charges with their ground state (24 atoms, 32 k-points, further k-points of its own for the field's response): 42 s on 16 vCPUs (AMD EPYC).", "pydefect, finite-size charge corrections, 16 runs: 2 to 4 s each on 4 vCPUs, summing to 44 s.", "Its runs, timed or not, include those on the perfect crystal, and any on an element, but not those behind its hull of competing phases."]}}